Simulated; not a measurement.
{"formula": "RbTlSiS3", "space_group": "C2/m", "property": "spin–orbit splittings at the band edges", "method": {"name": "r²SCAN with spin–orbit coupling", "program": "dft", "known_error": "In our tests on 11 semiconductors with no atom heavier than tellurium, r²SCAN's split-off energies were typically 5% under the measured ones (in Carrier and Wei, arXiv:cond-mat/0403409), while its gaps are usually too narrow, and its spin splittings have had only one test against measurement (Sakano et al., arXiv:1205.3005)."}, "notes": ["The bands, and so the gap, were made self-consistent with spin–orbit coupling, with no atom moved.", "The crystal has an inversion, which with time reversal keeps every level twofold, so no band's spins are split.", "Coordinates of k are in the reciprocal axes of the conventional cell.", "The remaining notes are on the crystal's structure and ground state.", "The gap in r²SCAN+rVV10 is typically 20 to 30% too narrow, by our tests."], "values": {"r²SCAN_gap_without_the_coupling_eV": 2.71, "r²SCAN_gap_with_the_coupling_eV": 2.64, "valence_top_at": "zone-boundary point k = (0.5, 0.5, 0)", "conduction_bottom_at": "near k = (0, 0, 0.42)", "valence_spin_splitting_meV": 0, "valence_spin_splitting_coefficient_α_eV_Å": 0, "conduction_spin_splitting_meV": 0, "conduction_spin_splitting_coefficient_α_eV_Å": 0}, "structure": {"cell": {"a": 12.859, "b": 6.722, "c": 9.374, "beta": 124.88}, "sites": [["Rb", "4i", 0.2045, 0, 0.8216], ["Tl", "4i", 0.3998, 0, 0.6099], ["Si", "4i", 0.1134, 0, 0.1813], ["S", "4g", 0, 0.24, 0], ["S", "4i", 0.1102, 0, 0.4008], ["S", "4i", 0.2957, 0, 0.237]], "relaxed_in": "r²SCAN+rVV10", "starting_structure": "a calculated one from the Open Quantum Materials Database"}, "ground_state": {"method": "r²SCAN+rVV10", "program": "dft", "energy_above_hull_meV_per_atom": 0, "magnetic_order": "none"}, "notes_on_the_results": {"notes": ["Without the coupling, neither edge is a threefold level that lies clear of the other bands, so no split-off energy is given.", "The remaining notes are on the crystal's structure and ground state.", "The crystal's relaxation began in space group P-1 with 12 atoms in the primitive cell, and ended within 0.03 Å of the higher symmetry of space group C2/m."]}, "run_times": {"this_property": ["r²SCAN single point (12 atoms, 40 k-points): 18 s on 4 vCPUs (Intel Xeon).", "r²SCAN single point (12 atoms, 120 k-points): 14 s on 16 vCPUs (Intel Xeon).", "r²SCAN single point with band energies, 2 runs (12 atoms, 40 k-points): 8 s (bands at 124 k-points) and 14 s (bands at 53 k-points) on 16 vCPUs (Intel Xeon).", "r²SCAN+SOC single point with band energies (12 atoms, 40 k-points, with a search for the band edges over many further k-points): 16 s on 16 vCPUs (Intel Xeon).", "Together these used 15 vCPU-minutes."]}}